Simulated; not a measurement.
{"property": "binding energies and charge levels of a defect pair", "host": "polar orthorhombic HfO₂", "formula": "HfO2", "space_group": "Pca2_1", "defect": "Ti on a site of Hf next to Y on a site of Hf", "symbol": "Ti_Hf–Y_Hf", "method": "The defects' values and the gaps are calculated by DFT, and not measured. The main ones are the hybrid HSE06's, with PBE0's and r²SCAN's beside them where those were obtained. The program is the DFT code, a plane-wave PAW code, at 420 eV, with one mean-value k-point in each supercell. In every functional the cell is held at r²SCAN's lattice, and the host's sites and the distances between them are r²SCAN's. At each charge r²SCAN relaxed many starts in the small cell (sites, bonds made or broken, spins and random moves), and the best of those in the main cell. HSE06 then relaxed the best few at the charges that might be stable, with further starts where a carrier might settle on one atom. PBE0, whose gap is wider, relaxed HSE06's lowest states again. Charged cells have Kumagai and Oba's correction (Phys. Rev. B 89, 195205), by our own code, with the static permittivity. Band edges are the perfect crystal's in the same functional, a hybrid's from a coarse mesh plus r²SCAN's change to a fine one, and they aren't shifted to the measured gap. As a check of the size, r²SCAN's lowest structures were relaxed again in the large cell. There is no spin–orbit coupling, dispersion term or vibrational energy. Each run's spin is collinear and fixed. Open shells with no net spin were tried only on dangling bonds in a covalent crystal, or where some moments had turned over by themselves. Holes on separate anions were mostly tried only with parallel spins, so their net spin is undecided.", "known_error": "Against 60 measured levels of pairs, most of them in Si and none a deep one in an oxide, this method's HSE06 missed by 0.09 eV on average and by at most 0.42, so close levels or spins may be in the wrong order, and 14 of the 60 came out metastable or at or beyond a band's edge. Against 18 measured binding energies HSE06 missed by 0.21 eV on average and by at most 0.74, nearly always binding too strongly. Other functionals' values weren't checked against measurements. Levels in wide-gap oxides and nitrides are probably less sure, since they move with the share of exact exchange. The large cell moved about 95% of r²SCAN's levels and bindings by 0.09 eV or less, though it tends to move a layered host's further. Searching 61 defects again, with three times the random moves, found a lower state in HSE06 for 5 of them, by 0.2 to 0.5 eV, and at 7 of 183 stable charges.", "definitions": "The two parts are nearest neighbours of their kinds of site, and an interstitial lies beside its partner or on an atom beside it. A binding energy is the separate parts' energy less the pair's, so it's positive where they attract. At a fixed charge the parts share it in the cheapest way that their counted states allow, which may leave a hole (h⁺) or an electron (e⁻) to the crystal. At a given Fermi level each has its own stable charge, and electrons come and go at that level. A neutral defect is the lowest of its neutral state and its charged ones with their carriers given to the crystal, at the band's edge or self-trapped. Each charge has the lowest sites, shape and spin that were found for it, so a level may join states on unlike sites. Levels are thermodynamic. Stable charges, structures and unlabelled values are HSE06's. A level at or just beyond an edge is of a localised state, and may lie inside the real gap, above all where HSE06's is too narrow. Another functional's values are for the same charges, from its own valence band, and may lie outside its own gap. They're left out where no such state was obtained in it, or its lowest isn't counted. A state isn't counted if a carrier has over 30% of its weight spread on the far half of the atoms, so shallow, hydrogen-like levels are missing, and such a donor or acceptor shows as charged across the gap. Nor is one in which the host breaks down at an extreme charge, by joining its anions with more holes than the parts bring or by further atoms leaving their sites, though most that have a milder charge's shape do count, as do most pairs with v_O at +2. Such states weren't searched in full. A state's energy is its cell's less the perfect cell's, with its electrons exchanged at the valence band's top and no reservoir for its atoms. Its nearest atoms are in Å from its middle. An atom's moment is the spin in its share of the cell, which can be a neighbour's dangling bond's. A small v is a vacancy.", "notes_with_values_in_HSE06_unless_they_name_another_method": ["At charges of +5 and above the search is much less sure in this polar host. In HSE06, like defects in polar HfO₂ and Hf₀.₅Zr₀.₅O₂ differed there by up to 2 eV.", "Some of these results are doubtful; see the notes after them."], "band_gap_eV": {"HSE06": 6.08, "PBE0": 6.85, "r2SCAN": 4.94}, "binding_energies": {"at_fixed_charge": [{"reaction": "Ti_Hf(+1) + Y_Hf(0) → Ti_Hf–Y_Hf(+1)", "binding_eV": {"HSE06": 0.38, "PBE0": 0.39, "r2SCAN": 0.28, "r2SCAN_in_the_large_cell": 0.27}}, {"reaction": "Ti_Hf(0) + Y_Hf(0) → Ti_Hf–Y_Hf(0)", "binding_eV": {"HSE06": 0.29, "PBE0": 0.29, "r2SCAN": 0.23, "r2SCAN_in_the_large_cell": 0.21}}, {"reaction": "Ti_Hf(0) + Y_Hf(-1) → Ti_Hf–Y_Hf(-1)", "binding_eV": {"HSE06": 0.15, "PBE0": 0.15, "r2SCAN": 0.13, "r2SCAN_in_the_large_cell": 0.13}}, {"reaction": "Ti_Hf(-1) + Y_Hf(-1) → Ti_Hf–Y_Hf(-2)", "binding_eV": {"HSE06": -0.1, "PBE0": -0.1, "r2SCAN": -0.09, "r2SCAN_in_the_large_cell": -0.1}}, {"reaction": "Ti_Hf(-2) + Y_Hf(-1) → Ti_Hf–Y_Hf(-3)", "binding_eV": {"HSE06": -0.31, "PBE0": -0.31, "r2SCAN": -0.3, "r2SCAN_in_the_large_cell": -0.3}}], "by_fermi_level_in_HSE06": [{"fermi_level": "the host's own trapped hole's", "reaction": "Ti_Hf(+2) + Y_Hf(+1) + 2 e⁻ → Ti_Hf–Y_Hf(+1)", "doubt": "Undecided, since in HSE06 it would move by -0.4 eV with the rearranged states that aren't counted.", "binding_eV": {"HSE06": 0.11}}, {"fermi_level": "mid-gap", "reaction": "Ti_Hf(0) + Y_Hf(-1) → Ti_Hf–Y_Hf(-1)", "binding_eV": {"HSE06": 0.15}}, {"fermi_level": "the conduction band's bottom", "reaction": "Ti_Hf(-2) + Y_Hf(-1) → Ti_Hf–Y_Hf(-3)", "binding_eV": {"HSE06": -0.31}}], "between_neutral_defects_in_HSE06": {"binding_eV": {"HSE06": 0.29}, "with_their_carriers_in_the_crystal": []}}, "stable_charges_in_HSE06": [1, 0, -1, -2, -3], "charge_transition_levels": [{"transition": "(+1/0)", "above_valence_band_eV": {"HSE06": 0.59, "PBE0": 0.98, "r2SCAN": -0.05, "r2SCAN_in_the_large_cell": -0.05}, "below_conduction_band_in_HSE06_eV": 5.49}, {"transition": "(0/-1)", "above_valence_band_eV": {"HSE06": 0.72, "PBE0": 1.11, "r2SCAN": 0.11, "r2SCAN_in_the_large_cell": 0.11}, "below_conduction_band_in_HSE06_eV": 5.36}, {"transition": "(-1/-2)", "above_valence_band_eV": {"HSE06": 3.97, "PBE0": 4.36, "r2SCAN": 3.52, "r2SCAN_in_the_large_cell": 3.52}, "below_conduction_band_in_HSE06_eV": 2.11}, {"transition": "(-2/-3)", "above_valence_band_eV": {"HSE06": 5.42, "PBE0": 5.82, "r2SCAN": 4.57, "r2SCAN_in_the_large_cell": 4.57}, "below_conduction_band_in_HSE06_eV": 0.66}], "parts_alone": {"Ti_Hf": {"stable_charges_in_HSE06": [2, 1, 0, -1, -2], "charge_transition_levels": [{"transition": "(+2/+1)", "above_valence_band_eV": {"HSE06": 0.42, "PBE0": 0.81}, "below_conduction_band_in_HSE06_eV": 5.66}, {"transition": "(+1/0)", "above_valence_band_eV": {"HSE06": 0.5, "PBE0": 0.88, "r2SCAN": -0.1, "r2SCAN_in_the_large_cell": -0.1}, "below_conduction_band_in_HSE06_eV": 5.59}, {"transition": "(0/-1)", "above_valence_band_eV": {"HSE06": 3.72, "PBE0": 4.11, "r2SCAN": 3.3, "r2SCAN_in_the_large_cell": 3.29}, "below_conduction_band_in_HSE06_eV": 2.36}, {"transition": "(-1/-2)", "above_valence_band_eV": {"HSE06": 5.21, "PBE0": 5.61, "r2SCAN": 4.36, "r2SCAN_in_the_large_cell": 4.37}, "below_conduction_band_in_HSE06_eV": 0.87}]}, "Y_Hf": {"stable_charges_in_HSE06": [1, 0, -1], "charge_transition_levels": [{"transition": "(+1/0)", "above_valence_band_eV": {"HSE06": 0.45, "PBE0": 0.83, "r2SCAN": -0.12, "r2SCAN_in_the_large_cell": -0.1}, "below_conduction_band_in_HSE06_eV": 5.64}, {"transition": "(0/-1)", "above_valence_band_eV": {"HSE06": 0.59, "PBE0": 0.96, "r2SCAN": 0.01, "r2SCAN_in_the_large_cell": 0.03}, "below_conduction_band_in_HSE06_eV": 5.5}]}}, "states": [{"method": "HSE06", "charge": 1, "stable_for_fermi_levels_eV": [0.0, 0.59], "net_spin_μB": 2, "structure": "One Y lies on a 7-fold site of Hf, with 7 O at 2.13 to 2.55 Å. One Ti lies on a 7-fold site of Hf, with 7 O at 1.88 to 2.25 Å. Those two atoms are 3.90 Å apart. Its largest moments, in μB, are 0.82 on O, 0.54 on O and 0.47 on O.", "energy_eV": {"HSE06": 25097.097}, "of_which_Kumagai_Oba_correction_eV": -0.152, "nearest_atoms": ["Y 1.32 -1.44 0.06", "Ti -1.32 1.44 -0.06", "O -0.77 -0.23 -0.76", "O -2.34 2.56 -1.24", "O -0.05 2.16 1.21", "O 0.19 2.21 -1.25", "O -2.93 0.23 -0.62", "O -2.56 2.53 1.23", "O 2.14 0.35 -0.77", "O 2.74 -2.52 1.32", "O -1.83 0.20 1.76", "O 0.13 -2.80 -1.29", "O 0.63 -0.43 1.98", "O 0.04 -2.90 1.33", "O 2.91 -2.51 -1.30"]}, {"method": "HSE06", "charge": 0, "stable_for_fermi_levels_eV": [0.59, 0.72], "net_spin_μB": 1, "structure": "One Y lies on a 7-fold site of Hf, with 7 O at 2.13 to 2.54 Å. One Ti lies on a 7-fold site of Hf, with 7 O at 1.87 to 2.29 Å. Those two atoms are 3.85 Å apart. Its largest moments, in μB, are 0.61 on O and 0.37 on O.", "energy_eV": {"HSE06": 25097.691}, "of_which_Kumagai_Oba_correction_eV": 0, "nearest_atoms": ["Y 1.33 -1.39 -0.02", "Ti -1.33 1.39 0.02", "O -0.77 -0.19 -0.81", "O 0.01 2.22 1.14", "O -2.31 2.56 -1.28", "O -1.84 0.32 1.70", "O -2.54 2.62 1.18", "O 2.18 0.40 -0.83", "O -2.98 0.24 -0.73", "O 2.76 -2.47 1.24", "O 0.73 -0.41 1.91", "O 0.15 -2.77 -1.37", "O 0.27 2.28 -1.34", "O 0.02 -2.81 1.25", "O 2.94 -2.47 -1.37"], "next_state_found": {"method": "HSE06", "higher_by_eV": {"HSE06": 0.03}, "net_spin_μB": 1, "structure": "One Ti lies on a 7-fold site of Hf, with 7 O at 1.94 to 2.25 Å. One Y lies on a 7-fold site of Hf, with 8 O at 2.15 to 3.04 Å. Those two atoms are 3.45 Å apart. Its largest moments, in μB, are 0.49 on O and 0.49 on O."}}, {"method": "HSE06", "charge": -1, "stable_for_fermi_levels_eV": [0.72, 3.97], "net_spin_μB": 0, "structure": "One Y lies on a 7-fold site of Hf, with 7 O at 2.14 to 2.37 Å. One Ti lies on a 7-fold site of Hf, with 7 O at 1.80 to 2.51 Å. Those two atoms are 3.74 Å apart.", "energy_eV": {"HSE06": 25098.415}, "of_which_Kumagai_Oba_correction_eV": 0.29, "nearest_atoms": ["Y 1.37 -1.27 0.00", "Ti -1.37 1.27 0.00", "O -0.53 -0.12 -0.77", "O -1.83 0.36 1.69", "O -3.06 0.40 -0.69", "O -2.26 2.64 -1.25", "O 0.03 2.28 1.14", "O 2.27 0.48 -0.84", "O 2.79 -2.38 1.27", "O -2.54 2.71 1.23", "O 0.76 -0.33 1.95", "O 0.20 -2.69 -1.34", "O 0.06 -2.72 1.28", "O 2.98 -2.38 -1.35", "O 0.36 2.43 -1.39"], "next_state_found": {"method": "HSE06", "higher_by_eV": {"HSE06": 0.09}, "net_spin_μB": 0, "structure": "One Ti lies on a 7-fold site of Hf, with 7 O at 1.88 to 2.48 Å. One Y lies on a 7-fold site of Hf, with 7 O at 2.16 to 2.36 Å. Those two atoms are 3.37 Å apart."}}, {"method": "HSE06", "charge": -2, "stable_for_fermi_levels_eV": [3.97, 5.42], "net_spin_μB": 1, "structure": "One Y lies on a 7-fold site of Hf, with 7 O at 2.16 to 2.35 Å. One Ti lies on a 7-fold site of Hf, with 7 O at 1.93 to 2.42 Å. Those two atoms are 3.64 Å apart. Its largest moments, in μB, are 0.90 on Ti.", "energy_eV": {"HSE06": 25102.388}, "of_which_Kumagai_Oba_correction_eV": 0.739, "nearest_atoms": ["Y 0.19 -1.32 1.24", "Ti -0.19 1.32 -1.24", "O -0.69 0.47 0.42", "O 0.78 -0.34 -2.03", "O -1.86 0.29 -2.08", "O 1.29 2.32 -0.05", "O -1.17 2.69 -2.57", "O -1.23 -2.41 2.55", "O -1.35 2.80 -0.02", "O 2.06 -0.33 0.48", "O 0.80 -0.34 3.20", "O 1.35 -2.79 -0.08", "O 1.49 -2.76 2.54", "O -1.41 -2.42 -0.08", "O 1.51 2.36 -2.62"], "next_state_found": {"method": "HSE06", "higher_by_eV": {"HSE06": 0.04}, "net_spin_μB": 1, "structure": "One Y lies on a 7-fold site of Hf, with 7 O at 2.15 to 2.37 Å. One Ti lies on a 7-fold site of Hf, with 7 O at 1.95 to 2.49 Å. Those two atoms are 3.74 Å apart. Its largest moments, in μB, are 0.90 on Ti."}}, {"method": "HSE06", "charge": -3, "stable_for_fermi_levels_eV": [5.42, 6.08], "net_spin_μB": 2, "structure": "One Y lies on a 7-fold site of Hf, with 8 O at 2.15 to 3.07 Å. One Ti lies on a 7-fold site of Hf, with 7 O at 2.17 to 2.31 Å. Those two atoms are 3.87 Å apart. Its largest moments, in μB, are 1.65 on Ti.", "energy_eV": {"HSE06": 25107.809}, "of_which_Kumagai_Oba_correction_eV": 1.348, "nearest_atoms": ["Y -1.47 0.03 -1.26", "Ti 1.47 -0.03 1.26", "O -0.61 1.81 -2.12", "O 0.48 1.71 0.42", "O -0.11 -1.13 -0.03", "O -0.03 -0.99 2.54", "O 2.00 1.01 3.13", "O 3.21 1.06 0.44", "O 2.68 -1.44 2.54", "O -2.12 1.02 0.67", "O 2.61 -1.47 -0.07", "O -3.34 1.05 -2.08", "O -2.64 -1.43 -2.61", "O -2.81 -1.39 0.01", "O 0.12 -1.04 -2.62"], "next_state_found": {"method": "HSE06", "higher_by_eV": {"HSE06": 0.03}, "net_spin_μB": 2, "structure": "One Y lies on a 7-fold site of Hf, with 8 O at 2.15 to 2.97 Å. One Ti lies on a 7-fold site of Hf, with 7 O at 2.08 to 2.43 Å. Those two atoms are 3.63 Å apart. Its largest moments, in μB, are 1.62 on Ti."}}, {"method": "HSE06", "charge": -4, "stable_for_fermi_levels_eV": null, "net_spin_μB": 1, "structure": "One Ti lies 0.47 Å from a 7-fold site of Hf, with 6 O at 2.09 to 2.42 Å. One Y lies on a 7-fold site of Hf, with 7 O at 2.19 to 2.35 Å. Those two atoms are 3.69 Å apart. Of the host's other atoms, these have drawn together: O–Hf from 3.25 to 2.36 Å. Its largest moments, in μB, are 1.08 on Ti.", "energy_eV": {"HSE06": 25113.952}, "of_which_Kumagai_Oba_correction_eV": 2.001}], "search": {"charges_tried": [-8, -7, -6, -5, -4, -3, -2, -1, 0, 1, 2], "r2SCAN_relaxations_in_the_small_cell": 583, "r2SCAN_relaxations_in_the_main_cell": 79, "HSE06_relaxations": 56}, "host_crystal": {"lattice": "relaxed in r²SCAN", "primitive_cell_Å": ["0.0000 5.0304 0.0000", "0.0000 0.0000 5.0591", "5.2463 0.0000 0.0000"], "atoms_Å": ["Hf 0.1704 1.1720 0.0018", "Hf 5.0759 3.8585 2.5313", "Hf 2.4527 1.1720 2.5313", "Hf 2.7936 3.8585 0.0018", "O 0.6975 2.1630 1.8247", "O 4.5489 2.8675 4.3542", "O 1.9257 2.1630 4.3542", "O 3.3206 2.8675 1.8247", "O 1.2181 4.8348 3.7957", "O 4.0283 0.1956 1.2662", "O 1.4051 4.8348 1.2662", "O 3.8412 0.1956 3.7957"], "static_permittivity_in_r2SCAN_xx_yy_zz": [19.2, 23.7, 22.0], "supercells": {"small": {"atoms": 96, "nearest_image_Å": 10.5}, "main": {"atoms": 144, "nearest_image_Å": 12.4, "matrix": [[-2, 1, -1], [1, -2, -1], [-1, -2, 1]], "k_point": [0.188, 0.187, -0.25]}, "large": {"atoms": 312, "nearest_image_Å": 16}}}, "notes_on_the_results": {"notes_with_values_in_HSE06_unless_they_name_another_method": ["In HSE06 this host's cell holds several electrons about 0.5 eV under the conduction band even around isovalent Zr, so a level within 0.7 eV of that band may be partly the host's own.", "As the cell gives it, Ti_Hf–Y_Hf would also take the charge -6 within 0.7 eV of the conduction band. That isn't counted, as those electrons may be the host's own, and so may those of any level as near to that band.", "Ti_Hf–Y_Hf(+1) has a state in which atoms of the host have joined or left their sites to take the further holes, which isn't counted. It would lie under the less positive charges for a Fermi level below 0.82 eV. The state that is given lies 0.33 eV above it.", "Ti_Hf–Y_Hf(+2) has a state in which atoms of the host have joined or left their sites to take the further holes, which isn't counted. It would lie under the less positive charges for a Fermi level below 0.89 eV.", "As the cell gives it, Ti_Hf would also take the charge -5 and -7 within 0.7 eV of the conduction band. That isn't counted, as those electrons may be the host's own, and so may those of any level as near to that band.", "Ti_Hf(+2) has a state in which atoms of the host have joined or left their sites to take the further holes, which isn't counted. It would lie under the less positive charges for a Fermi level below 0.74 eV. The state that is given lies 0.55 eV above it.", "Ti_Hf(+3) has a state in which atoms of the host have joined or left their sites to take the further holes, which isn't counted. It would lie under the less positive charges for a Fermi level below 0.68 eV.", "As the cell gives it, Y_Hf would also take the charge -5 within 0.7 eV of the conduction band. That isn't counted, as those electrons may be the host's own, and so may those of any level as near to that band.", "Y_Hf(+1) has a state in which atoms of the host have joined or left their sites to take the further holes, which isn't counted. It would lie under the less positive charges for a Fermi level below 0.81 eV. The state that is given lies 0.58 eV above it.", "Y_Hf(+2) has a state in which atoms of the host have joined or left their sites to take the further holes, which isn't counted. It would lie under the less positive charges for a Fermi level below 0.64 eV.", "In HSE06 the host traps a hole by itself, 0.30 eV from the band's edge, so a further one that a defect holds no more than 0.05 eV deeper isn't counted."]}, "run_times": ["search of many r²SCAN relaxations, four at a time, in the small cell, 13 runs (96 atoms): 1,489 to 5,987 s each on 16 vCPUs (AMD EPYC).", "r²SCAN relaxation, in the main cell, 80 runs: 77 to 751 s each on 8 vCPUs (AMD EPYC, Intel Xeon).", "HSE06 band edges, in the primitive cell (12 atoms): 27 s on 32 vCPUs (AMD EPYC).", "r²SCAN band edges, in the primitive cell, 2 runs (12 atoms): 8 to 29 s each on 32 vCPUs (AMD EPYC).", "HSE06 relaxation, in the main cell, 57 runs: 7 to 42 s each on one H100.", "HSE06 relaxation, in the main cell, which ended unfinished: 45 s on one H100.", "r²SCAN relaxation, in the large cell, 9 runs: 5 to 19 s each on one H100.", "PBE0 relaxation, in the main cell, 9 runs: 6 to 20 s each on one H100.", "PBE0 band edges, in the primitive cell (12 atoms): 25 s on 32 vCPUs (AMD EPYC)."]}